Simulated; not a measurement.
{"formula": "Cu3MgV4O14", "space_group": "P1", "property": "magnetic ordering temperature, exchange couplings and magnons", "method": {"name": "r²SCAN+U (U = 3 eV on Cu and 1 eV on V) fit to collinear orders' energies, with a classical Monte Carlo", "program": "The DFT code and UppASD 6.0.2", "known_error": "Our tests had too few crystals with such spins to give its error."}, "notes": ["These values belong to the calculated collinear order, which may well not be the real one, and another order would have others.", "The couplings are from the energies of collinear orders, with the relaxed crystal held. 24 runs were made, in cells of up to 44 atoms. The k-meshes have 16 to 36 points.", "In a ferrimagnet the Curie–Weiss temperature describes only the susceptibility far above the transition, and says little about the transition itself.", "Without a U, this fit gave KCuF₃ five times its measured temperature, so with spins on Cu its temperatures may be far too high.", "The Curie–Weiss temperature is much rougher than an ordering temperature, and can have the wrong sign where couplings compete.", "A coupling's neighbours are the number of such pairs that an atom of its first site has, on average.", "With the same couplings, quantum spins S would have mean-field and Curie–Weiss temperatures (S + 1)/S times as large as these classical ones.", "With a U the couplings and magnons may still be too strong. Classical spins order too low, which can hide that in the temperature.", "An element's sites are numbered as they come in the structure.", "The remaining notes are on the crystal's structure and ground state.", "In our tests on ten oxides and oxychlorides of divalent Cu, the gap in r²SCAN with a U missed measured ones by 0.4 eV on average, and was from 1.0 too narrow to 0.4 too wide.", "r²SCAN+U can choose the wrong magnetic order, or give one to a crystal that really has none."], "caution": "Some of these results are doubtful; see the notes after them.", "values": {"curie_temperature_K": 8.5, "mean_field_temperature_K": 19, "curie_weiss_temperature_K": -17, "model_keeps_the_order": true, "magnon_bandwidth_meV": 13, "spin_wave_stiffness_meV_Å2": 44, "exchange_stiffness_pJ_per_m": 0.06, "mean_spins_with_what_they_induce_μB": {"Cu1": 1.0, "Cu2": 1.0, "Cu3": 1.0}, "chief_couplings": [{"pair": "Cu2–Cu3", "distance_Å": 2.98, "neighbours": 1, "spins": "opposed", "J_meV": -2.14}, {"pair": "Cu2–Cu3", "distance_Å": 5.29, "neighbours": 1, "spins": "opposed", "J_meV": -1.15}, {"pair": "Cu1–Cu3", "distance_Å": 4.65, "neighbours": 1, "spins": "parallel", "J_meV": 0.22}, {"pair": "Cu1–Cu2", "distance_Å": 5.19, "neighbours": 1, "spins": "opposed", "J_meV": -1.51}, {"pair": "Cu1–Cu2", "distance_Å": 5.23, "neighbours": 1, "spins": "opposed", "J_meV": -2.02}]}, "structure": {"cell": {"a": 5.535, "b": 5.6, "c": 10.124, "alpha": 104.1, "beta": 103.46, "gamma": 92.88}, "sites": [["Cu", "1a", 0, 0, 0], ["Cu", "1a", 0.1512, 0.8488, 0.5007], ["Cu", "1a", 0.6259, 0.6139, 0.5294], ["Mg", "1a", 0.7972, 0.4954, 0.0369], ["V", "1a", 0.3801, 0.776, 0.2243], ["V", "1a", 0.3841, 0.6824, 0.8008], ["V", "1a", 0.8434, 0.2307, 0.3031], ["V", "1a", 0.9372, 0.228, 0.7271], ["O", "1a", 0.0362, 0.0669, 0.3859], ["O", "1a", 0.0868, 0.7638, 0.1166], ["O", "1a", 0.2097, 0.8718, 0.8791], ["O", "1a", 0.2481, 0.3716, 0.7679], ["O", "1a", 0.3741, 0.7135, 0.3833], ["O", "1a", 0.3963, 0.7431, 0.6409], ["O", "1a", 0.5343, 0.0757, 0.2575], ["O", "1a", 0.5342, 0.5723, 0.1412], ["O", "1a", 0.6691, 0.7128, 0.9094], ["O", "1a", 0.7465, 0.397, 0.6471], ["O", "1a", 0.8497, 0.5166, 0.4099], ["O", "1a", 0.8642, 0.2196, 0.8843], ["O", "1a", 0.9234, 0.2515, 0.151], ["O", "1a", 0.9197, 0.9423, 0.617]], "relaxed_in": "r²SCAN+U (U = 3 eV on Cu and 1 eV on V)", "starting_structure": "a calculated one from the Materials Project"}, "ground_state": {"method": "r²SCAN+U", "program": "dft", "energy_above_hull_meV_per_atom": 3, "magnetic_order": "ferrimagnetic", "kind_of_order_is_decided_in_this_method": false}, "notes_on_the_results": {"notes": ["They are fitted to E = −Σ J e·e over pairs of unit vectors, so a positive J favours parallel spins. There are 7 couplings, out to 5.3 Å, which take in those of longer bonds. Of the couplings, 2 are too small to tell from none, and taken as none. The fit misses the energies by 0.14 meV per spin, where those energies span 4.8 meV per spin. So large a misfit could hide weak couplings that matter, so the results are rough.", "All of one atom's couplings add up to: Cu1 +3.75, Cu2 +6.81, Cu3 +3.51 meV. In such a sum each counts as positive where it favours this order. In the model, parallel spins lie 4.5 meV per spin above this order, with the structure held.", "In the model this order is stable against every small turn, so no spiral, canting or other order lies lower.", "The magnons are from linear spin-wave theory without anisotropy. Their stiffness is the geometric mean of three principal values that run from 4.9 to 180 meV Å².", "The remaining notes are on the crystal's structure and ground state.", "The magnetic order is undecided, since the lowest states are too close to rank with confidence.", "The gap depends on the order: in r²SCAN+U and on the same k-points, another state, with opposed spins and no net moment, has a gap that is 0.10 eV wider."]}, "run_times": {"this_property": ["r²SCAN+U single point, 24 runs (spin-polarised): from 19 s (22 atoms, 36 k-points) to 56 s (44 atoms, 18 k-points) on 16 vCPUs (AMD EPYC), summing to 16 min.", "UppASD, classical Heisenberg Monte Carlo temperature scan with the model's ground state and spin waves (3 spins and 5 couplings per cell, supercells of some thousands of spins): 17 s on 16 vCPUs (AMD EPYC).", "Together these used 4.2 vCPU-hours."]}}